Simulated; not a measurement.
{"formula": "K2InP2S7", "space_group": "C2/m", "property": "effective masses", "method": {"name": "r²SCAN+rVV10 without spin–orbit coupling or phonons, as the bare bands' conductivity masses, averaged over each edge's carriers at 300 K", "program": "The DFT code and BoltzTraP2 26.3.1", "known_error": "We have no test on bands as narrow as its holes', whose masses depend strongly on the functional, and whose real carriers often hop as small polarons, while in our tests the electrons' masses of 12 semiconductors were 8% off HSE06's."}, "notes": ["A carrier's mass is the harmonic mean over directions.", "The distance to the next band is the least at one k-point, among the states within 0.1 eV of the edge.", "Coordinates of k are in the reciprocal axes of the conventional cell.", "The remaining notes are on the crystal's structure and ground state.", "The gap in r²SCAN+rVV10 is typically 20 to 30% too narrow, by our tests."], "caution": "Some of these results are doubtful; see the notes after them.", "values": {"electron_mass_mₑ": 1.2, "electron_masses_by_direction_mₑ": {"along b": 0.65, "at 2° from c": 1.1, "at 2° from the normal to the bc plane": 16}, "electron_density_of_states_mass_mₑ": 2.4, "effective_density_of_conduction_states_at_300_K_per_cm3": 9.4e+19, "conduction_bottom_at": "zone-boundary point k = (1, 0, 0)", "distance_to_the_next_conduction_band_eV": 0.31, "hole_mass_mₑ": 3.1, "hole_masses_by_direction_mₑ": {"along b": 1.6, "at 23° from the normal to the ab plane": 3.4, "at 3° from [10−1]": 29}, "hole_density_of_states_mass_mₑ": 5.0, "effective_density_of_valence_states_at_300_K_per_cm3": 2.8e+20, "valence_top_at": "Γ", "distance_to_the_next_valence_band_eV": 0.03}, "structure": {"cell": {"a": 14.069, "b": 10.632, "c": 8.605, "beta": 109.15}, "sites": [["K", "8j", 0.1713, 0.2157, 0.6592], ["In", "4g", 0, 0.3116, 0], ["P", "4i", 0.0625, 0, 0.9419], ["P", "4i", 0.3893, 0, 0.6801], ["S", "4i", 0.006, 0, 0.6989], ["S", "4i", 0.267, 0, 0.4805], ["S", "4i", 0.3575, 0, 0.9032], ["S", "8j", 0.029, 0.3378, 0.3077], ["S", "8j", 0.1467, 0.1563, 0.0374]], "relaxed_in": "r²SCAN+rVV10", "starting_structure": "a measured one from the Crystallography Open Database"}, "ground_state": {"method": "r²SCAN+rVV10", "program": "dft", "energy_above_hull_meV_per_atom": 0, "magnetic_order": "none"}, "notes_on_the_results": {"notes": ["HSE06 puts the conduction bottom at Γ, so the electrons' masses may differ from these."]}, "run_times": {"this_property": ["r²SCAN+rVV10 single point with band energies, 5 runs (24 atoms, 18 k-points): from 11 s (bands at 32 k-points) to 43 s (bands at 320 k-points) on 16 vCPUs (AMD EPYC), summing to 2.8 min.", "r²SCAN+rVV10 single point with band energies (24 atoms, 18 k-points, bands at 1 k-point): 17 s on 4 vCPUs (AMD EPYC).", "BoltzTraP2, band interpolation and Boltzmann transport (24 atoms, 8 bands, 488 irreducible k-points): 5 s on 4 vCPUs (AMD EPYC).", "Together these used 47 vCPU-minutes."]}}